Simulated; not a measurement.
{"material": "P4₁2₁2 SiO₂(100) on Fm-3m Au(110)", "what": "A dielectric film's permittivity, and the inverse capacitance of its ideal interface, calculated in r²SCAN+rVV10", "check_against_measurements": "The interface capacitance from this method failed its check against measurements, so it is only an ideal, abrupt interface's and shouldn't be taken for a real device's. On six measured capacitors it did worse than guessing, being about 60 m²/F too low for two of amorphous Al₂O₃, for which sapphire stood in, and from 7 too low to 9 too high for the others. The permittivities were far better than guessing, but also missed the bars that were set beforehand: the static one through a few crystals with soft modes, and the electronic one narrowly.", "cell": {"method": "Both lattices are from r²SCAN+rVV10 in VASP, and the electrode is strained to fit the film. This is the pair's smallest fit, whose faces needn't be those that would grow. The learned potential PET-MAD, with D3's dispersion, relaxed 32 placings and chose the endings and how the two lie. r²SCAN+rVV10 in our DFT code then relaxed the stack to 0.01 eV/Å, within any symmetry that it nearly had, and with the electrode's last 3 Å held where that potential left it. The DFT runs have no spin. It wasn't searched for unstable modes, and nothing tests whether the two would react.", "film": {"bulk_lattice_lengths_A": [4.954, 4.954, 6.855], "atoms": 60, "thickness_between_outer_atoms_A": 23.2, "plane_at_the_interface_before_relaxing": "1 Si and 1 O"}, "electrode": {"bulk_lattice_lengths_A": [4.112, 4.112, 4.112], "atoms": 21, "thickness_between_outer_atoms_A": 9.1, "plane_at_the_interface_before_relaxing": "3 Au", "strain_in_the_plane": "−1.6% and −3.7%"}, "shortest_distance_across": "2.25 Å, from the electrode's Au to the film's O"}, "with_frozen_ions": {"method": "r²SCAN+rVV10, with electrons and then holes drawn in by a charged sheet over the film. The ions are frozen.", "program": "our DFT code", "no_value": "The gate changed the filling of the film's own levels by more than our limit, which is 2% of the added carriers, with both electrons and holes. That says nothing of a real stack's leakage, since this functional's gaps are too narrow and the levels may belong to the film's cut faces."}, "bulk_crystal": {"method": "The dielectric response of the film's bulk crystal in r²SCAN+rVV10, along the film's normal, at 0 K and in a fixed cell", "program": "our DFT code", "known_error": "Against measurements, the electronic value was 5% too high on average (41 crystals). The static one was a median of 5% off (43), but up to 60% too high where a mode is soft, and over three times too high in rutile.", "pressure_at_this_lattice_GPa": -0.6, "static_permittivity": 4.1, "electronic_permittivity": 2.25}, "structure": {"about": "As relaxed above. The first 60 atoms are the film's.", "cell_in_the_plane_A": [[4.954, 0.0], [0.0, 6.855]], "symbols": "O Si O O Si O O Si O O Si O O Si O O Si O O Si O O Si O O Si O O Si O O Si O O Si O O Si O O Si O O Si O O Si O O Si O O Si O O Si O O Si O Au Au Au Au Au Au Au Au Au Au Au Au Au Au Au Au Au Au Au Au Au", "positions_A": "0.98 3.50 39.87; 3.96 6.53 39.21; 0.52 6.21 39.40; 2.92 5.40 39.44; 1.39 4.77 39.16; 3.53 1.13 38.81; 1.34 4.69 37.49; 3.38 1.68 37.26; 1.85 2.07 36.97; 4.34 2.92 36.96; 0.92 3.36 36.68; 3.79 0.34 36.43; 1.05 3.74 35.11; 3.93 -0.10 34.87; 0.50 6.32 34.59; 2.97 5.50 34.55; 1.45 5.05 34.25; 3.55 1.20 33.98; 1.30 4.65 32.70; 3.39 1.64 32.43; 1.86 2.09 32.18; 4.34 2.90 32.10; 0.92 3.34 31.82; 3.76 0.35 31.53; 1.08 3.76 30.27; 3.93 -0.09 29.99; 0.50 6.32 29.74; 2.98 5.51 29.65; 1.45 5.06 29.39; 3.57 1.20 29.09; 1.27 4.64 27.84; 3.39 1.63 27.54; 1.86 2.08 27.29; 4.34 2.89 27.19; 0.91 3.34 26.94; 3.74 0.34 26.64; 1.10 3.77 25.40; 3.93 -0.09 25.10; 0.51 6.32 24.85; 2.98 5.51 24.74; 1.45 5.06 24.50; 3.58 1.21 24.20; 1.26 4.63 22.95; 3.38 1.64 22.66; 1.84 2.08 22.43; 4.32 2.90 22.30; 0.90 3.34 22.06; 3.73 0.34 21.76; 1.10 3.75 20.51; 3.96 6.74 20.23; 0.55 6.32 20.04; 3.03 5.46 19.90; 1.48 5.07 19.65; 3.59 1.13 19.28; 1.27 4.70 18.08; 3.36 1.65 17.77; 1.80 2.11 17.66; 4.27 3.01 17.59; 0.86 3.37 17.26; 3.75 0.55 16.67; 2.97 6.13 6.00; 0.49 6.13 7.39; 2.97 6.13 8.99; 0.49 6.14 10.47; 2.98 6.13 12.02; 0.50 6.10 13.51; 2.89 6.06 15.09; 4.62 1.56 6.00; 2.14 1.56 7.39; 4.62 1.56 8.99; 2.15 1.56 10.46; 4.61 1.59 12.00; 2.14 1.54 13.51; 4.65 1.55 14.86; 1.32 3.84 6.00; 3.80 3.85 7.39; 1.32 3.85 8.99; 3.80 3.85 10.46; 1.31 3.85 11.98; 3.73 3.88 13.54; 1.25 3.84 14.99"}, "run_times": ["structure search with the learned potential PET-MAD and D3 (81 atoms): 237 s on 16 vCPUs (Intel Xeon).", "r²SCAN+rVV10 relaxation of the stack in our DFT code (81 atoms): 334 s on 16 vCPUs (AMD EPYC).", "r²SCAN+rVV10 gating of the stack with frozen ions in our DFT code, 2 runs (81 atoms): 294 to 329 s each on 16 vCPUs (AMD EPYC).", "r²SCAN+rVV10 dielectric response of the bulk crystal in our DFT code (12 atoms): 39 s on 16 vCPUs (AMD EPYC)."]}